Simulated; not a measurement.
{"formula": "Tl2BaTa2O7", "space_group": "I4/mmm", "property": "relaxed structure and formation energy", "method": {"name": "r²SCAN", "program": "our DFT code", "known_error": "On oxides and halides in our tests, it missed measured formation enthalpies by 0.07 eV per atom and volumes by 1% on average. Its competing phases and elements may have used any of our builds. Put on one zero, their energies agreed within 0.13 meV per atom in nine of ten, but about one magnetic run in fifty ended in another state."}, "notes": ["A learned potential took the relaxation's first steps, and DFT finished it. No distortion of lower symmetry was looked for, except any that an order of spins or orbitals brings, so the crystal may be unstable against one.", "The values with spin–orbit coupling rest on a further run, with no atom moved. All the others leave it out. In our tests on six compounds, our DFT code and VASP differed by 0.01 eV per atom on average in the coupling's effect on the formation energy.", "The hull is built from a list of measured and predicted phases of these elements, in the same method. Most of those were relaxed by a learned potential and then loosely by DFT, which in a few left the potential's cell as it was.", "In our tests the cohesive energies of 22 transition metals missed by 0.4 eV per atom on average, and a compound carries its elements' errors in proportion.", "Without spin–orbit coupling, which lowers free atoms of Tl, Pb, Bi and Po, the cohesive energy is too high.", "A label such as O1 counts that element's sites, in the structure's order.", "The formation energy is relative to hcp Tl, bcc Ba, bcc Ta and O₂ molecules.", "Our list of phases has no other structure of this formula, so none was compared.", "The gap in r²SCAN is typically 20 to 30% too narrow, by our tests."], "structure": {"cell": {"a": 4.001, "c": 23.264}, "sites": [["Tl", "4e", 0, 0, 0.1951], ["Ba", "2a", 0, 0, 0], ["Ta", "4e", 0, 0, 0.4066], ["O", "2b", 0, 0, 0.5], ["O", "4e", 0, 0, 0.327], ["O", "8g", 0, 0.5, 0.0861]], "relaxed_in": "r²SCAN", "before_relaxation": {"source": "a calculated one, made by putting other elements into a structure from the Materials Project or the Crystallography Open Database and relaxing it with the learned potential PET-OMat", "space_group": "I4/mmm", "cell": {"a": 4.037, "c": 23.747}, "sites": [["Tl", "4e", 0, 0, 0.1937], ["Ba", "2a", 0, 0, 0], ["Ta", "4e", 0, 0, 0.4075], ["O", "2b", 0, 0, 0.5], ["O", "4e", 0, 0, 0.3286], ["O", "8g", 0, 0.5, 0.0854]]}}, "values": {"formation_energy_eV_per_atom": -2.639, "energy_above_hull_meV_per_atom": 0, "cohesive_energy_eV_per_atom": 6.14, "band_gap_eV": 2.28, "gap_is_direct": false, "least_direct_gap_eV": 2.68, "density_g_per_cm3": 9.09, "volume_Å3_per_atom": 15.52, "magnetic_order": "none", "formation_energy_with_spin_orbit_eV_per_atom": -2.606, "band_gap_with_spin_orbit_eV": 2.26, "least_direct_gap_with_spin_orbit_eV": 2.64, "dimensions_of_bonding": 3, "is_polar": false, "nearest_neighbours_Å": {"Ta–O": 1.85, "Ba–O": 2.83, "Tl–O": 2.88}, "neighbours": {"Tl": "9 O (4 at 2.88, 1 at 3.07 and 4 at 3.23 Å)", "Ba": "12 O at 2.83 Å [BaO₁₂ cuboctahedron]", "Ta": "6 O (1 at 1.85, 4 at 2.01 and 1 at 2.17 Å) [TaO₆ octahedron, uneven bonds, angles 85 to 95°]", "O1": "2 Ta at 2.17 Å (180° apart) and 4 Ba at 2.83 Å", "O2": "1 Ta at 1.85 Å and 5 Tl (4 at 2.88 and 1 at 3.07 Å)", "O3": "2 Ta at 2.01 Å (170° apart), 2 Ba at 2.83 Å and 2 Tl at 3.23 Å"}, "shortest_distances_of_other_pairs_Å": {"Ba–Ta": 3.57, "Tl–Ta": 3.69, "Tl–Tl": 3.81}, "lowest_mixture_of_other_formulas": [{"formula": "BaTa2O6", "space_group": "Pbam", "share_of_atoms": 0.5, "formation_energy_eV_per_atom": -3.283, "structure_is_by_analogy": true}, {"formula": "Tl5TaO5", "space_group": "Cmc2_1", "share_of_atoms": 0.367, "formation_energy_eV_per_atom": -1.509, "structure_is_by_analogy": true}, {"formula": "Ba5Ta4O15", "space_group": "P-3m1", "share_of_atoms": 0.133, "formation_energy_eV_per_atom": -3.315, "structure_is_from": "the Materials Project"}], "energy_above_that_mixture_meV_per_atom": -2}, "notes_on_the_results": {"notes": ["Through its 9 O, Tl shares faces with 4 Tl, 1 Ba and 4 Ta, edges with 4 Tl, and corners with 4 Tl, 4 Ba and 1 Ta. Through its 12 O, Ba shares faces with 2 Tl, 4 Ba and 8 Ta, and corners with 8 Tl and 4 Ba. Through its 6 O, Ta shares faces with 4 Tl and 4 Ba, and corners with 1 Tl and 5 Ta (Ta–O–Ta 170 to 180°).", "The relaxed crystal is itself among the listed phases, one built by analogy with a form of K₂BaTa₂O₇.", "No moments survive from a start with parallel spins.", "The band gap is indirect, from a point near k = (0.47, 0, 0.17) to Γ. The least direct gap lies at the zone-boundary point k = (0, 0, 1). Here k is in the reciprocal axes of the conventional cell."]}, "run_times": {"relaxation_and_ground_state": ["Our DFT code, r²SCAN single point, 2 runs (12 atoms, 49 k-points): 9 s (spin-polarised) and 9 s on 4 vCPUs (Intel Xeon).", "Our DFT code, r²SCAN relaxation (12 atoms, 49 k-points, 6 steps): 11 s on 4 vCPUs (AMD EPYC).", "Our DFT code, r²SCAN relaxation (12 atoms, 243 k-points, 2 steps): 6 s on 16 vCPUs (AMD EPYC).", "Our DFT code, r²SCAN single point with band energies, 3 runs (12 atoms, 49 k-points): from 7 s (bands at 12 k-points) to 17 s (bands at 52 k-points) on 4 vCPUs, summing to 33 s.", "Our DFT code, r²SCAN+SOC single point with band energies (12 atoms, 49 k-points, bands at 10 k-points): 9 s on 16 vCPUs (AMD EPYC).", "Together these used 8.1 vCPU-minutes."]}}